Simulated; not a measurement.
{"formula": "C2H6TeI2", "space_group": "C2/c", "property": "effective masses", "method": {"name": "r²SCAN+rVV10 without spin–orbit coupling or phonons, as the bare bands' conductivity masses, averaged over each edge's carriers at 300 K", "program": "The DFT code and BoltzTraP2 26.3.1", "known_error": "We have no test on crystals of molecules, whose masses depend strongly on the functional, and whose real carriers often hop as small polarons."}, "notes": ["A carrier's mass is the harmonic mean over directions.", "The distance to the next band is the least at one k-point, among the states within 0.1 eV of the edge.", "Spin–orbit coupling on its heavy atoms can change the masses markedly.", "Coordinates of k are in the reciprocal axes of the conventional cell.", "The remaining notes are on the crystal's structure and ground state.", "With spin–orbit coupling a gap in r²SCAN+rVV10 is usually too narrow, so it needn't be nearer the real one than the gap without."], "caution": "The crystal's structure or ground state is in some doubt; see the notes after the results.", "values": {"electron_mass_mₑ": 0.32, "electron_masses_by_direction_mₑ": {"along [101]": 0.11, "along b": 6.9, "along [10−1]": 8.6}, "electron_density_of_states_mass_mₑ": 2.2, "effective_density_of_conduction_states_at_300_K_per_cm3": 8.3e+19, "conduction_bottom_at": "near k = (0.25, 0.9, 0.26)", "distance_to_the_next_conduction_band_eV": 0.0, "hole_mass_mₑ": 0.43, "hole_masses_by_direction_mₑ": {"at 4° from [101]": 0.15, "at 4° from [10−1]": 6.1, "along b": 30}, "hole_density_of_states_mass_mₑ": 3.0, "effective_density_of_valence_states_at_300_K_per_cm3": 1.3e+20, "valence_top_at": "near k = (0.61, 0, −0.1)", "distance_to_the_next_valence_band_eV": 0.23}, "structure": {"cell": {"a": 7.226, "b": 15.321, "c": 7.258, "beta": 96.48}, "sites": [["C", "8f", 0.1607, 0.1774, 0.1183], ["H", "8f", 0.0749, 0.2007, -0.0044], ["H", "8f", 0.1971, 0.2295, 0.2175], ["H", "8f", 0.2161, 0.3569, 0.9176], ["Te", "4e", 0, 0.0841, 0.25], ["I", "8f", 0.2069, 0.4094, 0.4345]], "relaxed_in": "r²SCAN+rVV10", "starting_structure": "a measured one from the Crystallography Open Database"}, "ground_state": {"method": "r²SCAN+rVV10", "program": "dft", "energy_above_hull_meV_per_atom": 57, "magnetic_order": "none"}, "notes_on_the_results": {"notes": ["The valence band comes within 0.02 eV of its top at the zone-boundary point k = (0.5, 0.5, 0) too.", "The remaining notes are on the crystal's structure and ground state.", "In our tests on crystals of molecules, so narrow a gap in r²SCAN+rVV10 was typically 25 to 40% narrower than HSE06's, which may itself be too narrow."]}, "run_times": {"this_property": ["r²SCAN+rVV10 single point with band energies, 7 runs (22 atoms, 36 k-points): from 7 s (bands at 2 k-points) to 25 s (bands at 320 k-points) on 16 vCPUs (AMD EPYC), summing to 1.7 min.", "BoltzTraP2, band interpolation and Boltzmann transport (22 atoms, 4 bands, 810 irreducible k-points): 19 s on 4 vCPUs (AMD EPYC).", "Together these used 28 vCPU-minutes."]}}